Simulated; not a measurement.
{"formula": "Y8AuGe5", "space_group": "I-4", "property": "orbital make-up of the electronic states", "method": {"name": "r²SCAN, with Löwdin's projections of the states", "program": "our DFT code", "known_error": "In our tests on 61 crystals, our DFT code and VASP agreed within 0.05 eV on a centre and 1 point on a share nine times in ten, but another choice of orbitals often changes a share by 10 to 60% of itself, and typically moves a centre by 0.1 eV, or by 0.3 for an early metal's d and 0.7 for a metal's p."}, "notes": ["Our DFT code projects the states on free atoms' orbitals, made orthogonal by Löwdin's method, and our own script averages over energy, so counts and shares are approximate.", "A shell's centre is the mean energy of the middle 80% of its filled states, over all its element's atoms, and its marks are the means around their 10% and 90% points. Its count includes its share of the bonds, so a formally empty shell has one too.", "Energies are from the Fermi level, and states are counted down to −12 eV, or −17 for Y 4d, Ge 4s and Ge 4p. A shell may have gaps between its marks, so its centre is a mean and needn't be a level. Weight in a distant band can pull a mark far out, and the centre too.", "Densities of states are of both spins, and are converged to about 5%, except beside narrow peaks and in dips. Those at the Fermi level are averaged over about 0.1 eV, so beside a steep edge they take in its tail.", "The rest of the states lies in shells that aren't named, such as most elements' outer s, or in no orbital, as between the atoms. Most metals' empty p shells aren't projected on, so their neighbours' counts and shares take in part of that weight.", "The d shell of Y is wide enough to take in part of the neighbours' states, so its weight in the filled states and at the Fermi level can be too high.", "These states are calculated without spin–orbit coupling, which would split Au 5d."], "values": {"filled_shells": {"Y 4d": {"electrons_per_atom": 2.0, "centre_eV": -2.07, "lower_mark_eV": -6.7, "upper_mark_eV": -0.4}, "Au 5d": {"electrons_per_atom": 9.5, "centre_eV": -5.13, "lower_mark_eV": -5.3, "upper_mark_eV": -4.9}, "Ge 4s": {"electrons_per_atom": 1.4, "centre_eV": -8.2, "lower_mark_eV": -8.8, "upper_mark_eV": -7.0}, "Ge 4p": {"electrons_per_atom": 3.3, "centre_eV": -1.92, "lower_mark_eV": -3.3, "upper_mark_eV": -0.9}}, "states_at_the_fermi_level_per_eV_per_atom": 0.5, "mean_states_per_eV_per_atom_in_ranges_from_the_fermi_level": {"−1.5 to 0 eV": 0.63, "−0.3 to 0 eV": 0.47, "0 to 0.3 eV": 0.59, "0 to 1.5 eV": 0.68}, "shares_at_the_fermi_level_percent": {"Y 4d": 76, "Ge 4p": 9, "Ge 4s": 1, "Au 5d": 1, "the rest": 14}, "states_at_the_fermi_level_per_eV_per_atom_of_its_element": {"Y 4d": 0.66, "Au 5d": 0.036, "Ge 4s": 0.011, "Ge 4p": 0.12}}, "structure": {"cell": {"a": 8.825, "c": 8.911}, "sites": [["Y", "8g", 0.0657, 0.3175, 0.9415], ["Y", "8g", 0.0676, 0.1868, 0.3139], ["Au", "2a", 0, 0, 0], ["Ge", "2c", 0, 0.5, 0.25], ["Ge", "8g", 0.1273, 0.251, 0.6262]], "relaxed_in": "r²SCAN", "starting_structure": "a calculated one from the Alexandria database"}, "ground_state": {"method": "r²SCAN", "program": "our DFT code", "energy_above_hull_meV_per_atom": 45, "magnetic_order": "none"}, "notes_on_the_results": {"notes": ["Within 1.5 eV of the Fermi level the density of states, per eV and atom and averaged over about 0.1 eV, is highest (1.01) at −1.30 eV. It stays above half of that from −2.43 to −0.68 eV, which reaches beyond those 1.5 eV. Within 1.5 eV of the Fermi level it is lowest (0.14) at −0.55 eV."]}, "run_times": {"this_property": ["Our DFT code, r²SCAN single point with density of states (14 atoms, 6×6×6 k-mesh, 11×11×11 k-mesh for the density of states): 62 s on 16 vCPUs (AMD EPYC)."]}}